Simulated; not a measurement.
{"formula": "Ac2CrTeO8", "space_group": "P-1", "property": "orbital make-up of the electronic states", "method": {"name": "r²SCAN, with Löwdin's projections of the states", "program": "our DFT code", "known_error": "In our tests on 61 crystals, our DFT code and VASP agreed within 0.05 eV on a centre and 1 point on a share nine times in ten, but another choice of orbitals often changes a share by 10 to 60% of itself, and typically moves a centre by 0.1 eV, or by 0.3 for an early metal's d and 0.7 for a metal's p."}, "notes": ["Our DFT code projects the states on free atoms' orbitals, made orthogonal by Löwdin's method, and our own script averages over energy, so counts and shares are approximate.", "A shell's centre is the mean energy of the middle 80% of its filled states, over all its element's atoms, and its marks are the means around their 10% and 90% points. Its count includes its share of the bonds, so a formally empty shell has one too.", "What a shell has below the lowest energy that is counted, as in the 2s bands of N, O and F, is left out, so its count can be short.", "Energies are from the valence-band top, and states are counted down to −12 eV, or −17 for Te 5s. A shell may have gaps between its marks, so its centre is a mean and needn't be a level. Weight in a distant band can pull a mark far out, and the centre too.", "The shares of the highest filled and the lowest empty state are means over any states that are degenerate with them. Those within 0.3 eV can differ, since a flatter band nearby can outweigh that state.", "The rest of the states lies in shells that aren't named, such as most elements' outer s, or in no orbital, as between the atoms. Most metals' empty p shells aren't projected on, so their neighbours' counts and shares take in part of that weight.", "The d shell of Ac is wide enough to take in part of the neighbours' states, so its weight in the filled states can be too high.", "The f shell of Ac is empty in the free atom, so its count is mixed in from other states, and its weight in the filled states depends much on the projection.", "These states are calculated without spin–orbit coupling, which would split Te 5p.", "The remaining notes are on the crystal's structure and ground state.", "r²SCAN can choose the wrong magnetic order, or give one to a crystal that really has none."], "caution": "The crystal's structure or ground state is in some doubt; see the notes after the results.", "values": {"filled_shells": {"Cr 3d": {"electrons_per_atom": 4.0, "centre_eV": -3.11, "lower_mark_eV": -5.3, "upper_mark_eV": -0.4}, "Ac 6d": {"electrons_per_atom": 1.0, "centre_eV": -3.46, "lower_mark_eV": -5.9, "upper_mark_eV": -1.7}, "Ac 5f": {"electrons_per_atom": 0.4, "centre_eV": -2.91, "lower_mark_eV": -5.5, "upper_mark_eV": -1.3}, "Te 5s": {"electrons_per_atom": 0.7, "centre_eV": -10.11, "lower_mark_eV": -12.5, "upper_mark_eV": -8.6}, "Te 5p": {"electrons_per_atom": 1.2, "centre_eV": -6.3, "lower_mark_eV": -6.7, "upper_mark_eV": -5.1}, "O 2p": {"electrons_per_atom": 4.8, "centre_eV": -3.07, "lower_mark_eV": -5.7, "upper_mark_eV": -1.4}}, "shares_within_0.3_eV_of_the_valence_band_top_percent": {"Cr 3d": 52, "O 2p": 39, "Ac 6d": 4, "Ac 5f": 1, "the rest": 4}, "shares_within_0.3_eV_of_the_conduction_band_bottom_percent": {"Cr 3d": 57, "O 2p": 34, "Ac 6d": 3, "Ac 5f": 2, "the rest": 3}, "shares_of_the_highest_filled_state_percent": {"Cr 3d": 49, "O 2p": 44, "Ac 6d": 3, "Ac 5f": 2, "the rest": 3}, "shares_of_the_lowest_empty_state_percent": {"Cr 3d": 59, "O 2p": 32, "Ac 6d": 4, "Ac 5f": 2, "the rest": 3}}, "structure": {"cell": {"a": 5.341, "b": 5.974, "c": 6.273, "alpha": 77.32, "beta": 68.25, "gamma": 76.88}, "sites": [["Cr", "1a", 0, 0, 0], ["Ac", "2i", 0.3673, 0.819, 0.3481], ["Te", "1c", 0, 0.5, 0], ["O", "2i", 0.2084, 0.6933, 0.0578], ["O", "2i", 0.2022, 0.0308, 0.686], ["O", "2i", 0.2227, 0.1932, 0.0598], ["O", "2i", 0.2374, 0.518, 0.6868]], "relaxed_in": "r²SCAN", "starting_structure": "a calculated one from the Alexandria database"}, "ground_state": {"method": "r²SCAN", "program": "our DFT code", "energy_above_hull_meV_per_atom": 129, "magnetic_order": "antiferromagnetic"}, "notes_on_the_results": {"notes": ["The remaining notes are on the crystal's structure and ground state.", "Without a U, the gap in r²SCAN of a compound with moments on an open d shell can be several times too narrow."]}, "run_times": {"this_property": ["Our DFT code, r²SCAN single point with density of states (24 atoms, 90 k-points, 600-point k-mesh for the density of states, spin-polarised): 22 min on 16 vCPUs (Intel Xeon)."]}}